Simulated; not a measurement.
{"formula": "Cu2BeSiTe4", "space_group": "I-42m", "property": "point defect", "of": {"defect": "Be on Si's site"}, "method": {"name": "HSE06 supercell at one k-point, with the atoms held where r²SCAN+rVV10 left them after a search in PBEsol, and corrected for its size", "program": "VASP 6.6.1, with our DFT code for the band gap and the permittivities, our DFT code for the step to the valence-band top, and pydefect 0.10.1 for the correction", "known_error": "This sort of defect wasn't checked systematically, but donors' levels deeper than 0.1 eV were 0.3 eV from measured ones on average, and anion vacancies' 0.5 eV. Any check of this hybrid's levels against measurement, here or in the notes, used r²SCAN's step from the supercell's highest filled level to the valence-band top. None was repeated with the hybrid's own step, which is used here. That step is calculated in our DFT code, and is taken to be the same in VASP."}, "notes": ["Charges from 0 to −2 were calculated, in a supercell of 48 atoms whose images lie 10.9 Å apart. There, at one mean-value k-point, away from Γ, VASP relaxed eight defect structures with PBEsol, and then, with r²SCAN+rVV10, the best at each charge that the defect held. A relaxation stops, often at its first step in the second functional, once it is predicted to gain under 4 meV more in the first or 8 meV in the second, and that gain is counted. One that runs out of steps may have up to 50 meV left. The size correction (after Kumagai and Oba) uses a static permittivity of 11.9 to 12.0 by axis.", "Only the nearest neighbours are listed, so longer bonds may be left out.", "The remaining notes are on the crystal's structure and ground state.", "The ground state's two gaps alone don't show whether spin–orbit coupling has inverted the bands.", "r²SCAN+rVV10 puts Cu's and Ag's filled d levels too high, so such a compound's gap is typically 0.6 to 1.1 eV too narrow, and can close.", "With spin–orbit coupling a gap in r²SCAN+rVV10 is usually too narrow, unless the bands are inverted, so it needn't be nearer the real one than the gap without."], "caution": "Some of these results are doubtful; see the notes after them.", "structure": {"cell": {"a": 5.786, "c": 11.838}, "sites": [["Cu", "4d", 0, 0.5, 0.25], ["Be", "2a", 0, 0, 0], ["Si", "2b", 0, 0, 0.5], ["Te", "8i", 0.244, 0.244, 0.1245]], "relaxed_in": "r²SCAN+rVV10", "starting_structure": "a calculated one, made by putting other elements into a structure from the Materials Project or the Crystallography Open Database and relaxing it with the learned potential PET-OMat"}, "values": {"host_band_gap_eV": 0.82, "stable_charges": [0, -1, -2], "further_charges_may_be_stable": true, "transition_levels": [{"charges": "0/-1", "above_valence_band_eV": null, "below_conduction_band_eV": null}, {"charges": "-1/-2", "above_valence_band_eV": null, "below_conduction_band_eV": null}]}, "ground_state": {"method": "r²SCAN+rVV10", "program": "our DFT code", "energy_above_hull_meV_per_atom": 33, "magnetic_order": "none"}, "notes_on_the_results": {"notes": ["VASP then ran HSE06 on three of the defect's structures and on the perfect cell, with the atoms held. Those are the states that were stable in r²SCAN or might become so, and the hybrid hasn't tested any other charge. The valence-band top is the perfect cell's highest level, moved by HSE06's own step from its k-point to the true top, and the gap of 0.8 eV is HSE06's by our DFT code. These values leave out spin–orbit coupling, which narrows the ground state's gap by 0.16 eV. The step from the perfect cell's highest filled level to the valence-band top is 0.40 eV, by two HSE06 runs in our DFT code on r²SCAN+rVV10's structures: the perfect supercell at its one k-point, and the crystal's own cell on a k-mesh. Having only one k-point shifts that level, usually downwards through the exact exchange, and counting the step from it cancels that error.", "A carrier that is widely spread in r²SCAN isn't shown to be localised in the hybrid. In so small a cell its exchange with itself and the size correction then make its level too deep, so that isn't settled. In our tests such acceptors came out 0.15 to 0.35 eV deeper than measured.", "As the Fermi level rises through the gap, the defect's charge goes from 0 to −1, then −2. (0/−1) isn't settled: at a charge of 0, a further hole may well be held like the one before it, but this method can't show by how much. (−1/−2) isn't settled, and came out 0.27 eV above the valence-band top and 0.54 eV below the conduction-band bottom. It isn't known whether the defect can turn positive.", "Counting from the valence-band top, the study from r²SCAN+rVV10's energies, in the same gap, has (0/−1) not settled; (−1/−2) at 0.14 eV.", "At a charge of −2, it has 4 Te at 2.45 Å, where Si had 4 Te at 2.56 Å. At a charge of −1, with one unpaired electron and 52% of the atoms' spin on five Te and two Cu, it has 4 Te at 2.45 Å, where Si had 4 Te at 2.56 Å.", "These further numbers aren't settled. By HSE06's own states, at 0, −1 and −2, (0/−1) lies 0.09 eV inside the valence band. The energy of so spread a hole depends on the cell. At its one k-point, the perfect crystal's highest filled level lies 0.40 eV below the valence-band top, and the hole gains up to 0.11 eV by exchange with itself."]}, "run_times": {"this_property": ["Our DFT code, r²SCAN single point, 2 runs (8 atoms): 6 s (75 k-points) and 17 s (200 k-points) on 4 vCPUs.", "Our DFT code, r²SCAN single point with band energies, 3 runs (8 atoms): from 8 s (5×5×5 k-mesh, bands at 4 k-points) to 18 s (147 k-points, bands at 71 k-points) on 4 vCPUs, summing to 35 s.", "Our DFT code, HSE06 single point with band energies (8 atoms, 75 k-points, bands at 3 k-points): 89 s on 16 vCPUs (AMD EPYC).", "Our DFT code, HSE06 single point (8 atoms, 75 k-points): 22 s on 16 vCPUs (AMD EPYC).", "Our DFT code, r²SCAN DFPT Γ-point phonons, permittivity and Born charges with their ground state (8 atoms, 200 k-points, further k-points of its own for the field's response): 2.7 min on 4 vCPUs (AMD EPYC 9R45).", "pydefect, finite-size charge corrections, 8 runs: 2 s each on 4 vCPUs, summing to 16 s.", "Our DFT code, HSE06 single point of the perfect supercell for the step to the valence-band top (48 atoms, 1 k-point): 11 s on 16 vCPUs (Intel Xeon).", "Our DFT code, HSE06 single point with band edges for the step to the valence-band top (8 atoms, 125 k-points): 18 s on 16 vCPUs (Intel Xeon).", "Its runs, timed or not, include those on the perfect crystal, and the semilocal search for the defect's structures."]}}